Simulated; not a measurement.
{"formula": "Sm5Ru2O12", "space_group": "C2/m", "property": "effective masses", "method": {"name": "r²SCAN without spin–orbit coupling or phonons, as the bare bands' conductivity masses, averaged over each edge's carriers at 300 K", "program": "Our DFT code and BoltzTraP2 26.3.1"}, "notes": ["A carrier's mass is the harmonic mean over directions.", "The distance to the next band is the least at one k-point, among the states within 0.1 eV of the edge.", "The masses are averaged over magnetic domains.", "Real 4f levels, which are left out, can lie within the gap, and then take the place of a band edge.", "The moments are held in their order, which a real crystal may have lost at 300 K. Another order, even of nearly the same energy, can halve or double a heavy mass.", "Values are capped at 50 mₑ. A heavier mass is only rough, and the interpolation's noise can make it far too light.", "The remaining notes are on the crystal's structure and ground state.", "Sm is calculated as trivalent, with its 4f electrons held in the core, so their moment and levels are left out. Its PAW file is pslibrary's, regenerated with an added f projector that was set by agreement with VASP.", "Sm's empty 4f level may really lie below the conduction band, and narrow the gap.", "r²SCAN can choose the wrong magnetic order, or give one to a crystal that really has none."], "caution": "Some of these results are doubtful; see the notes after them.", "structure": {"cell": {"a": 12.57, "b": 5.892, "c": 7.503, "beta": 107.47}, "sites": [["Sm", "2a", 0, 0, 0], ["Sm", "4i", 0.3047, 0, 0.1418], ["Sm", "4i", 0.3094, 0, 0.6687], ["Ru", "4h", 0, 0.2355, 0.5], ["O", "4i", 0.0006, 0, 0.6879], ["O", "4i", 0.4997, 0, 0.3257], ["O", "8j", 0.1541, 0.2508, 0.0762], ["O", "8j", 0.1608, 0.2563, 0.5799]], "relaxed_in": "r²SCAN", "starting_structure": "a calculated one from the Open Quantum Materials Database"}, "values": {"electron_mass_mₑ": 10, "electron_masses_by_direction_mₑ": {"along a": 4.6, "along b": 17, "normal to the ab plane": "over 50"}, "electron_density_of_states_mass_mₑ": 10, "effective_density_of_conduction_states_at_300_K_per_cm3": 8.2e+20, "distance_to_the_next_conduction_band_of_its_spin_eV": 0.03, "hole_mass_mₑ": 3.5, "hole_masses_by_direction_mₑ": {"along b": 1.3, "at 2° from c": 17, "at 2° from the normal to the bc plane": "over 50"}, "hole_density_of_states_mass_mₑ": 9.8, "effective_density_of_valence_states_at_300_K_per_cm3": 7.7e+20, "distance_to_the_next_valence_band_of_its_spin_eV": 0.12}, "ground_state": {"method": "r²SCAN", "program": "our DFT code", "energy_above_hull_meV_per_atom": 0, "magnetic_order_without_4f_moments": "antiferromagnetic"}, "notes_on_the_results": {"notes": ["Electrons: 4.56 mₑ along a, 17.2 along b and 96 normal to the ab plane, with a harmonic mean of 10.4. Their density-of-states mass, with all bands and valleys, is 10.2 mₑ. At the edge's own wavevector, the next band of its spin lies 0.12 eV higher. Among the states within 0.1 eV of the edge, that vertical distance falls to about 0.03 eV.", "Holes: 1.26 mₑ along b, 16.8 at 2° from c and 240 at 2° from the normal to the bc plane, with a harmonic mean of 3.49. Their density-of-states mass, with all bands and valleys, is 9.78 mₑ. At the edge's own wavevector, the next band of its spin lies 0.24 eV lower. Among the states within 0.1 eV of the edge, that vertical distance falls to about 0.12 eV.", "The gap of these bands, 1.25 eV, is well under HSE06's, 2.13, so their edges may be other states than the real ones, or have other shapes.", "The magnetic cell is twice as large as the crystal's primitive cell. That folds the bands, so the next band can be the same one, brought from another wavevector.", "The remaining notes are on the crystal's structure and ground state.", "Without a U, the gap in r²SCAN of a compound with moments on an open d shell can be several times too narrow.", "The ground state leaves out spin–orbit coupling, which is strong on Ru, and can change or remove the moments, and with them the order and any gap."], "on_the_method": {"known_error": "We have no test on magnets or on bands as narrow as its electrons' and holes', whose masses depend strongly on the functional, and whose real carriers often hop as small polarons."}}, "run_times": {"this_property": ["Our DFT code, r²SCAN single point with band energies, 6 runs (38 atoms, 120 k-points, spin-polarised): from 1.7 min (bands at 2 k-points) to 8.1 min (bands at 320 k-points) on 16 vCPUs (Intel Xeon), summing to 28 min.", "BoltzTraP2, band interpolation and Boltzmann transport (38 atoms, 22 bands, 583 irreducible k-points): 10 s on 4 vCPUs (AMD EPYC).", "Together these used 7.4 vCPU-hours."]}}